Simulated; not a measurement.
{"formula": "TiO2", "space_group": "P4_2/mnm", "property": "point defect", "of": {"defect": "interstitial Ar"}, "method": {"name": "HSE06 supercell at one k-point, with the atoms relaxed from where r²SCAN left them after a search in PBEsol, and corrected for its size, with r²SCAN's changes of energy in a larger supercell of 192 atoms", "program": "VASP 6.6.1, with our DFT code for the band gap and the permittivities, and pydefect 0.10.1 for the correction", "known_error": "This sort of defect wasn't checked systematically, but donors' levels deeper than 0.1 eV were 0.3 eV from measured ones on average, and anion vacancies' 0.5 eV; those tests had no larger supercell and no relaxation in the hybrid. This method failed a later check on impurities of many sorts, though it would have passed without the cases in Ge. It missed 11 of 52 measured levels, and we allowed at most a fifth. With each missed one put at a band edge, it was off by 17% of the gap on average, and a guess of mid-gap by 24%. That leaves out 54 more, which it hadn't settled or hadn't been run for. Of the 33 in hosts other than Ge it missed 2, and was off by 9%, against that guess's 24%."}, "notes": ["Charges from +2 to −2 were calculated, in a supercell of 78 atoms whose images lie 9.7 Å apart. There, at one mean-value k-point, away from Γ, VASP relaxed 14 defect structures with PBEsol, and then, with r²SCAN, the best at each charge that the defect held. A relaxation stops, often at its first step in the second functional, once it is predicted to gain under 4 meV more in the first or 8 meV in the second, and that gain is counted. One that runs out of steps may have up to 50 meV left. The size correction (after Kumagai and Oba) uses a static permittivity of over 200.", "In such a compound of Ti, HSE06's gap may be too wide as well as too narrow, and the levels' depths err with it.", "The remaining notes are on the crystal's structure and ground state.", "A real form can lie above another if it is made at high pressure or temperature. DFT can also misrank two forms, as r²SCAN puts rutile above anatase, and hcp Co above bcc.", "The gap in r²SCAN is typically 20 to 30% too narrow, by our tests."], "caution": "Some of these results are doubtful; see the notes after them.", "structure": {"cell": {"a": 4.597, "c": 2.954}, "sites": [["Ti", "2a", 0, 0, 0], ["O", "4f", 0.3046, 0.3046, 0]], "relaxed_in": "r²SCAN", "starting_structure": "a measured one from the Crystallography Open Database"}, "values": {"host_band_gap_eV": 3.4, "stable_charges": null, "transition_levels": [{"charges": "+2/0", "above_valence_band_eV": null, "below_conduction_band_eV": null}]}, "ground_state": {"method": "r²SCAN", "program": "our DFT code", "energy_above_hull_meV_per_atom": 14, "magnetic_order": "none"}, "notes_on_the_results": {"notes": ["Where this defect is positive, the Ar atom itself probably stays neutral, and the carriers lie mostly on the host's atoms, so those levels aren't Ar's own. It wasn't tested whether the same distortion would hold them without the Ar, and no barrier to it was calculated.", "VASP then relaxed the perfect cell and two of the defect's structures in HSE06, on the same lattice. The perfect cell's atoms moved by up to 0.01 Å, which gained 0.03 eV, and the defect's structures were given the same moves beforehand. The valence-band top is the perfect cell's highest level, moved by r²SCAN's step from its k-point to the true top. The gap of 3.40 eV is HSE06's by our DFT code on r²SCAN's structure, plus the 0.02 eV by which relaxing widened it at the cell's k-point.", "With r²SCAN, VASP also relaxed the states that are stable or nearly so in a larger supercell, of 192 atoms whose images lie 13.0 Å apart, and corrected them likewise. That changed their energies by +0.08 eV at +2 and +0.14 eV at 0. HSE06 wasn't run in that cell, and its energies at those charges are given the same changes.", "As the Fermi level rises through the gap, the defect's charge seems to go from +2 to 0. (+2/0) isn't settled: at a charge of +1, its electron might trap itself in so polar a crystal, and no distortion that would trap it was calculated. Whatever that state's energy, the charges +2 and 0 cross 2.05 eV above the valence-band top and 1.35 eV below the conduction-band bottom. The charge of 0 may not be stable at all, since the state at a charge of +1 may lie lower. No negative state was found to be stable in the gap.", "Counting from the valence-band top, the study from r²SCAN's energies, in HSE06's gap of 3.38 eV on r²SCAN's structure, has (+2/0) unsettled at 1.85 eV.", "At a charge of 0, it has 8 O at 2.35 to 2.86 Å and 2 Ti at 2.81 to 2.85 Å, and one Ti atom has moved 1.8 Å away from it. At a charge of +2, it has 10 O at 2.53 to 2.98 Å and 2 Ti at 2.56 to 2.62 Å, and one O atom has moved 2.0 Å away from it.", "The defect's own relaxation in HSE06 gained 0.09 eV at +2 and 0.07 eV at 0.", "Only its likeliest places were calculated, so a lower one may have been missed. At a charge of +2 it has pushed one O so far that it may have taken that atom's site, and left that atom as the interstitial. The two may then cost less apart. Only the nearest neighbours are listed, so longer bonds may be left out.", "This defect has settled charges or levels only in r²SCAN, so no other functional confirms them.", "The remaining notes are on the crystal's structure and ground state.", "The crystal lies 14 meV per atom above another structure of this formula, a measured one (COD 7206075) in space group I4_1/amd."]}, "run_times": {"this_property": ["Our DFT code, r²SCAN single point (6 atoms, 144 k-points): 5 s on 4 vCPUs (AMD EPYC).", "Our DFT code, HSE06 single point with band energies (6 atoms, 200 k-points, bands at 3 k-points): 17 s on 16 vCPUs (AMD EPYC).", "Our DFT code, r²SCAN single point with band energies (6 atoms, 490 k-points, bands at 4 k-points): 9 s on 4 vCPUs (Intel Xeon).", "Our DFT code, r²SCAN DFPT Γ-point phonons, permittivity and Born charges with their ground state (6 atoms, 216 k-points, further k-points of its own for the field's response): 23 s on 4 vCPUs (AMD EPYC).", "Our DFT code, r²SCAN DFPT Γ-point phonons with their ground state (6 atoms, 882 k-points): 14 s on 16 vCPUs (AMD EPYC).", "pydefect, finite-size charge corrections, 15 runs: 2 to 3 s each on 4 vCPUs (AMD EPYC), summing to 33 s.", "Its runs, timed or not, include those on the perfect crystal, and the semilocal search for the defect's structures."]}}